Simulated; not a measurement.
{"formula": "WRu2", "space_group": "C2/m", "property": "relaxed structure and formation energy", "method": {"name": "r²SCAN", "program": "dft", "known_error": "On alloys and other crystals with few anions or none in our tests, it missed measured formation enthalpies by 0.05 eV per atom and volumes by 1.5% on average."}, "notes": ["A learned potential took the relaxation's first steps, and DFT finished it. No distortion of lower symmetry was looked for, except any that an order of spins or orbitals brings, so the crystal may be unstable against one.", "The values with spin–orbit coupling rest on a further run, with no atom moved. All the others leave it out.", "The hull is built from a list of measured and predicted phases of these elements, in the same method. Most of those were relaxed by a learned potential and then loosely by DFT, which in a few left the potential's cell as it was.", "In our tests the cohesive energies of 22 transition metals missed by 0.4 eV per atom on average, and a compound carries its elements' errors in proportion.", "The states at the Fermi level are averaged over about 0.1 eV.", "A label such as Ru1 counts that element's sites, in the structure's order.", "The formation energy is relative to bcc W and hcp Ru."], "structure": {"cell": {"a": 9.983, "b": 2.747, "c": 6.497, "beta": 105.03}, "sites": [["W", "4i", 0.186, 0, 0.1522], ["Ru", "4i", 0.1369, 0, 0.5272], ["Ru", "4i", 0.466, 0, 0.1939]], "relaxed_in": "r²SCAN", "before_relaxation": {"source": "a calculated one from the Alexandria database", "space_group": "C2/m", "cell": {"a": 10.063, "b": 2.771, "c": 6.531, "beta": 104.78}, "sites": [["W", "4i", 0.1872, 0, 0.1506], ["Ru", "4i", 0.1372, 0, 0.5282], ["Ru", "4i", 0.4677, 0, 0.1945]]}}, "values": {"formation_energy_eV_per_atom": 0.017, "energy_above_hull_meV_per_atom": 62, "cohesive_energy_eV_per_atom": 6.84, "band_gap_eV": 0.0, "states_at_fermi_level_per_eV_per_atom": 0.69, "unenhanced_sommerfeld_coefficient_mJ_per_K2_per_mol_of_atoms": 1.63, "density_g_per_cm3": 14.9, "volume_Å3_per_atom": 14.34, "magnetic_order": "none", "formation_energy_with_spin_orbit_eV_per_atom": 0.021, "band_gap_with_spin_orbit_eV": 0.0, "states_at_fermi_level_with_spin_orbit_per_eV_per_atom": 0.7, "dimensions_of_bonding": 3, "is_polar": false, "nearest_neighbours_Å": {"W–Ru": 2.61}, "neighbours": {"W": "8 Ru at 2.61 to 2.74 Å and 4 W (2 at 2.75 and 2 at 2.96 Å) [anticuboctahedron]", "Ru1": "3 W (1 at 2.61 and 2 at 2.73 Å) and 9 Ru at 2.66 to 2.75 Å [anticuboctahedron]", "Ru2": "5 W (2 at 2.66, 2 at 2.73 and 1 at 2.74 Å) and 7 Ru (2 at 2.68, 4 at 2.75 and 1 at 2.77 Å) [anticuboctahedron]"}, "lowest_mixture_of_other_formulas": [{"formula": "WRu3", "space_group": "P6_3/mmc", "share_of_atoms": 0.889, "formation_energy_eV_per_atom": -0.051, "structure_is_from": "the Materials Project"}, {"formula": "W", "share_of_atoms": 0.111}], "energy_above_that_mixture_meV_per_atom": 62}, "notes_on_the_results": {"notes": ["Another structure of this formula, one built by analogy with a form of WFe₂, in space group P6_3/mmc, lies 256 meV per atom above the crystal.", "No lower state came from starting with parallel spins."]}, "run_times": {"relaxation_and_ground_state": ["The learned potential PET-MAD, first guess at the structure, which DFT may not use (6 atoms): 13 s on 4 vCPUs (AMD EPYC).", "r²SCAN single point, 5 runs (6 atoms): from 15 s (120 k-points, spin-polarised) to 1.8 min (432 k-points, spin-polarised, light settings) on 4 vCPUs (AMD EPYC), summing to 3.6 min.", "r²SCAN relaxation (6 atoms, 480 k-points, 8 steps): 45 s on 16 vCPUs (AMD EPYC).", "r²SCAN single point with band energies (6 atoms, 480 k-points, bands at 726 k-points): 10 s on 16 vCPUs (AMD EPYC).", "r²SCAN single point with density of states (6 atoms, 240 k-points, 1,920-point k-mesh for the density of states): 9 s on 16 vCPUs (AMD EPYC).", "r²SCAN+SOC single point with density of states (6 atoms, 240 k-points, 1,920-point k-mesh for the density of states): 88 s on 16 vCPUs (AMD EPYC).", "Together these used 56 vCPU-minutes."]}}